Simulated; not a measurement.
{"formula": "Rb5CuO2Te", "space_group": "P4/mmm", "property": "orbital make-up of the electronic states", "method": {"name": "r²SCAN+rVV10, with Löwdin's projections of the states", "program": "our DFT code", "known_error": "In our tests on 61 crystals, our DFT code and VASP agreed within 0.05 eV on a centre and 1 point on a share nine times in ten, but another choice of orbitals often changes a share by 10 to 60% of itself, and typically moves a centre by 0.1 eV, or by 0.3 for an early metal's d and 0.7 for a metal's p."}, "notes": ["Our DFT code projects the states on free atoms' orbitals, made orthogonal by Löwdin's method, and our own script averages over energy, so counts and shares are approximate.", "A shell's centre is the mean energy of the middle 80% of its filled states, over all its element's atoms, and its marks are the means around their 10% and 90% points. Its count includes its share of the bonds, so a formally empty shell has one too.", "What a shell has below the lowest energy that is counted, as in the 2s bands of N, O and F, is left out, so its count can be short.", "Energies are from the valence-band top, and states are counted down to −12 eV, or −17 for Rb 4p and Te 5s. A shell may have gaps between its marks, so its centre is a mean and needn't be a level. Weight in a distant band can pull a mark far out, and the centre too.", "The shares of the highest filled and the lowest empty state are means over any states that are degenerate with them. Those within 0.3 eV can differ, since a flatter band nearby can outweigh that state.", "These states are calculated without spin–orbit coupling, which would split Rb 4p and Te 5p.", "The remaining notes are on the crystal's structure and ground state.", "r²SCAN+rVV10 puts Cu's and Ag's filled d levels too high, so such a compound's gap is typically 0.6 to 1.1 eV too narrow, and can close."], "caution": "Some of these results are doubtful; see the notes after them.", "values": {"filled_shells": {"Rb 4p": {"electrons_per_atom": 6.0, "centre_eV": -11.8, "lower_mark_eV": -12.2, "upper_mark_eV": -11.4}, "Cu 3d": {"electrons_per_atom": 9.5, "centre_eV": -1.94, "lower_mark_eV": -3.5, "upper_mark_eV": -0.2}, "O 2p": {"electrons_per_atom": 5.3, "centre_eV": -2.19, "lower_mark_eV": -4.0, "upper_mark_eV": -0.2}, "Te 5s": {"electrons_per_atom": 1.8, "centre_eV": -9.97, "lower_mark_eV": -10.6, "upper_mark_eV": -9.9}, "Te 5p": {"electrons_per_atom": 5.3, "centre_eV": -1.63, "lower_mark_eV": -1.9, "upper_mark_eV": -1.5}}, "shares_within_0.3_eV_of_the_valence_band_top_percent": {"O 2p": 54, "Cu 3d": 42, "the rest": 4}, "shares_within_0.3_eV_of_the_conduction_band_bottom_percent": {"O 2p": 7, "Cu 3d": 4, "Te 5p": 3, "Te 5s": 3, "the rest": 83}, "shares_of_the_highest_filled_state_percent": {"O 2p": 59, "Cu 3d": 38, "the rest": 3}, "shares_of_the_lowest_empty_state_percent": {"Cu 3d": 14, "O 2p": 6, "Te 5s": 5, "the rest": 76}}, "structure": {"cell": {"a": 5.614, "c": 9.153}, "sites": [["Rb", "1a", 0, 0, 0], ["Rb", "4i", 0, 0.5, 0.2701], ["Cu", "1b", 0, 0, 0.5], ["O", "2g", 0, 0, 0.3052], ["Te", "1c", 0.5, 0.5, 0]], "relaxed_in": "r²SCAN+rVV10", "starting_structure": "a calculated one from the Alexandria database"}, "ground_state": {"method": "r²SCAN+rVV10", "program": "our DFT code", "energy_above_hull_meV_per_atom": 0, "magnetic_order": "none"}, "notes_on_the_results": {"notes": ["The highest energy at which Rb 4p holds most of the states is −11.32 eV, and the next band begins 1.25 eV above that.", "The rest of the states lies in shells that aren't named, such as most elements' outer s, or in no orbital, as between the atoms. At the conduction-band bottom it is so large that the named shells are a poor description. Most metals' empty p shells aren't projected on, so their neighbours' counts and shares take in part of that weight."]}, "run_times": {"this_property": ["Our DFT code, r²SCAN+rVV10 single point with density of states (9 atoms, 75 k-points, 600-point k-mesh for the density of states): 9 s on 16 vCPUs (AMD EPYC)."]}}